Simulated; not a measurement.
{"material": "amorphous In₈₁Ge₁₀Mg₉ oxide", "family": "amorphous oxide semiconductors", "design": {"base": "In", "second": "Mg", "second_percent": 9, "third": "Ge", "third_percent": 10, "fourth": null, "fourth_percent": 0}, "nominal_atomic_percent": {"Ge": 3.99, "In": 32.34, "Mg": 3.59, "O": 60.08}, "method": "One cell of this glass, which learned potentials quenched from the melt and DFT then relaxed. One cell's values scatter about the glass's. Springs kept the hot anions from pairing. So fast a quench leaves more disorder than a real glass has, and the composition may really crystallise or unmix. VASP then calculated the cells in r²SCAN+rVV10 at one k-point, without spin. A cell counts as relaxed if no force is over 0.15 eV/Å. A learned potential proposes how the ions follow a strain or a field, and directions in which it slides are pinned. That can leave one cell's modulus a fifth too high. The moduli are Voigt's averages, an upper bound. Neighbours are counted within 1.32 times the cation's usual distance to its three nearest anions, and their means are over the cations. The mean bond length averages each kind of bond's median. The formation energy is from the elements' crystals and molecules, whose runs had their own cutoff and k-meshes, with no correction. The electrons' responses are plain r²SCAN's. ε∞ is from our DFT code, by perturbation theory on a 3×3×3 mesh, with the cells as VASP had relaxed them. The ions' part of κ is VASP's, with Born charges from a finite field at one k-point. The spectrum is VASP's, of independent electrons on a 3×3×3 mesh, with the empty bands raised by HSE06's shift. Tauc's line is fitted where α is 30,000 to 200,000 per cm, and no gap is given where it ends well below the cells' lowest transitions. The index is at 633 nm, from our DFT code's ε∞, with that spectrum's dispersion.", "check_against_measurements": {"summary": "Against measurements on dense films and bulk glasses of oxides and oxynitrides, this method's mean error, and its root-mean-square error in a change, were: density 1% low and 5% (45 cases); Young's modulus 18% low and 21% (29 cases); index 1% high and 3% (34 cases); dielectric constant κ 3% low and 37% (76 cases); Tauc gap 13% low and 23% (31 cases, and 1 with no value). Over amorphous materials of all sorts, they were 1% high and 2% for 50 bond lengths, and 1% high and 13% for 53 coordination numbers. No formation energy or thermal conductivity was compared. Those cases had ε∞ from VASP's finite field at one k-point, so the index and κ with our DFT code's ε∞ haven't been compared with measurements.", "properties": {"density": {"bar": "met", "least_change_taken_as_resolved": "12%"}, "Young's modulus": {"bar": "missed, with an error in a change of 21% (23% among films), against a bar of 11% and 64% for predicting no change", "least_change_taken_as_resolved": "26%"}, "refractive index": {"bar": "missed, with an error in a change of 4.1% among films, against a bar of 3.5% and 19% for predicting no change", "least_change_taken_as_resolved": "7%"}, "dielectric constant κ": {"bar": "missed, with an error in a change of 37% (45% among films), against a bar of 15% and 90% for predicting no change", "least_change_taken_as_resolved": "57%"}, "mean bond length": {"bar": "missed, with an error in a change of 2.7% among films, against a bar of 2% and 22% for predicting no change", "least_change_taken_as_resolved": "4%"}, "mean coordination number": {"bar": "missed, with an error in a change of 13% (15% among films), against a bar of 10% and 69% for predicting no change", "least_change_taken_as_resolved": "17%"}}}, "atoms_in_the_cell": {"Ge": 4, "In": 32, "Mg": 4, "O": 60}, "density_g_per_cm3": 6.481, "youngs_modulus_gpa": 100.024, "mean_coordination": 5.475, "mean_bond_length_angstrom": 2.12, "formation_energy_ev_per_atom": -1.885, "static_dielectric_constant": 16.689, "refractive_index": 2.122, "bulk_modulus_gpa": 106.308, "shear_modulus_gpa": 37.234, "electronic_dielectric_constant": 4.266, "hse06_gap_between_levels_at_gamma_ev": 2.357, "failures": [], "structure_from_the_learned_potential": {"cubic_cell_side_angstrom": 10.921, "positions_angstrom": {"Ge": [[1.94, 4.358, 7.305], [9.846, 8.447, 5.53], [2.594, 7.952, 4.278], [8.02, 8.704, 1.499]], "In": [[8.174, 3.276, 4.062], [2.735, 1.527, 8.268], [8.791, 0.976, 8.637], [10.681, 3.474, 10.011], [4.893, 7.181, 1.93], [6.486, 5.611, 7.183], [2.986, 2.433, 4.337], [2.478, 1.736, 0.538], [6.094, 8.249, 9.721], [0.431, 5.462, 4.429], [3.467, 7.286, 7.495], [5.894, 2.451, 6.441], [4.287, 5.312, 4.626], [9.051, 7.72, 8.771], [7.888, 6.328, 3.815], [0.298, 0.871, 5.997], [0.09, 10.273, 0.075], [9.461, 5.481, 1.078], [8.24, 1.389, 0.962], [1.367, 6.893, 10.166], [3.613, 10.394, 5.964], [2.231, 4.673, 1.906], [9.388, 4.185, 6.774], [8.251, 0.447, 5.285], [5.351, 0.968, 10.75], [3.203, 9.524, 10.559], [0.165, 8.045, 2.316], [5.821, 0.443, 3.02], [4.21, 4.765, 9.74], [0.252, 2.079, 2.703], [7.338, 3.805, 9.659], [6.104, 8.42, 5.007]], "Mg": [[6.012, 10.401, 7.787], [0.74, 9.478, 8.064], [5.665, 3.863, 1.855], [2.507, 10.761, 2.809]], "O": [[1.387, 1.039, 4.214], [2.455, 5.483, 8.656], [0.441, 4.953, 6.547], [9.048, 7.155, 2.2], [1.302, 3.711, 3.665], [4.494, 5.305, 2.568], [5.011, 9.01, 6.702], [2.365, 8.357, 8.886], [8.842, 3.687, 0.297], [9.666, 9.498, 1.628], [1.275, 3.129, 8.615], [7.434, 9.011, 8.33], [8.303, 5.79, 8.181], [3.972, 0.361, 4.093], [4.578, 0.954, 7.195], [6.842, 10.145, 4.351], [10.644, 8.686, 9.656], [4.298, 8.133, 3.775], [1.927, 10.892, 7.024], [2.892, 5.721, 0.271], [7.314, 0.823, 7.131], [3.4, 2.833, 2.159], [9.156, 1.896, 2.761], [5.051, 10.201, 9.526], [6.747, 7.894, 2.648], [9.348, 4.985, 4.662], [8.215, 7.799, 5.321], [6.029, 6.328, 5.244], [0.388, 5.863, 2.142], [4.752, 3.336, 4.849], [6.82, 1.768, 4.479], [5.887, 4.602, 0.018], [10.86, 7.543, 4.419], [2.372, 6.253, 3.936], [5.692, 3.886, 8.19], [7.167, 1.628, 9.946], [3.883, 0.055, 1.191], [9.935, 10.155, 5.057], [2.494, 8.438, 5.939], [2.437, 2.834, 6.462], [5.198, 6.649, 8.554], [4.587, 8.043, 0.187], [6.2, 1.938, 1.585], [9.81, 1.019, 10.536], [1.495, 8.54, 0.66], [1.937, 0.224, 9.894], [3.856, 2.395, 9.966], [0.894, 3.177, 0.853], [10.563, 5.69, 10.182], [1.089, 0.491, 1.603], [10.418, 8.128, 7.124], [9.62, 2.209, 5.575], [7.15, 10.343, 1.361], [3.257, 5.47, 6.399], [7.383, 3.96, 6.087], [10.365, 0.105, 7.74], [1.765, 9.071, 3.28], [7.374, 4.648, 2.699], [7.813, 7.809, 10.868], [9.129, 3.116, 8.551]]}}, "structure_relaxed_by_dft": {"cubic_cell_side_angstrom": 10.877, "positions_angstrom": {"Ge": [[1.929, 4.335, 7.302], [9.797, 8.407, 5.544], [2.577, 7.916, 4.259], [7.973, 8.665, 1.481]], "In": [[8.127, 3.266, 4.03], [2.729, 1.509, 8.253], [8.727, 0.901, 8.59], [10.611, 3.411, 9.982], [4.842, 7.083, 1.867], [6.448, 5.611, 7.135], [2.968, 2.405, 4.338], [2.466, 1.737, 0.55], [6.099, 8.267, 9.68], [0.421, 5.432, 4.424], [3.46, 7.256, 7.491], [5.868, 2.443, 6.41], [4.258, 5.288, 4.612], [9.031, 7.65, 8.804], [7.848, 6.317, 3.804], [0.301, 0.864, 5.998], [0.093, 10.248, 0.083], [9.38, 5.451, 1.088], [8.208, 1.389, 0.932], [1.353, 6.858, 10.166], [3.602, 10.345, 5.951], [2.213, 4.645, 1.907], [9.344, 4.138, 6.74], [8.206, 0.45, 5.17], [5.338, 0.976, 10.675], [3.197, 9.485, 10.534], [0.145, 8.028, 2.318], [5.744, 0.439, 2.93], [4.2, 4.737, 9.714], [0.234, 2.059, 2.719], [7.326, 3.817, 9.582], [6.066, 8.421, 4.908]], "Mg": [[6.004, 10.383, 7.741], [0.748, 9.418, 8.049], [5.704, 3.861, 1.82], [2.494, 10.714, 2.812]], "O": [[1.377, 1.012, 4.213], [2.443, 5.466, 8.663], [0.426, 4.93, 6.542], [9.011, 7.154, 2.206], [1.287, 3.685, 3.674], [4.5, 5.23, 2.567], [5.046, 8.986, 6.647], [2.352, 8.323, 8.87], [8.789, 3.646, 0.299], [9.608, 9.499, 1.619], [1.278, 3.11, 8.616], [7.497, 9.101, 8.378], [8.24, 5.744, 8.19], [3.957, 0.347, 4.09], [4.559, 0.956, 7.175], [6.872, 10.088, 4.167], [10.617, 8.648, 9.656], [4.264, 8.104, 3.707], [1.925, 10.82, 7.022], [2.931, 5.739, 0.32], [7.291, 0.823, 7.032], [3.373, 2.798, 2.171], [9.096, 1.844, 2.76], [5.004, 10.177, 9.456], [6.684, 7.838, 2.605], [9.294, 4.972, 4.647], [8.155, 7.78, 5.331], [5.988, 6.322, 5.197], [0.365, 5.831, 2.128], [4.714, 3.327, 4.86], [6.748, 1.771, 4.41], [5.895, 4.63, 0.009], [10.806, 7.5, 4.422], [2.359, 6.212, 3.897], [5.644, 3.886, 8.15], [7.136, 1.625, 9.856], [3.91, 0.059, 1.223], [9.901, 10.111, 5.06], [2.501, 8.381, 5.933], [2.401, 2.8, 6.447], [5.204, 6.662, 8.519], [4.598, 8.043, 0.177], [6.19, 1.953, 1.54], [9.795, 1.045, 10.479], [1.517, 8.505, 0.698], [1.944, 0.236, 9.879], [3.847, 2.417, 9.938], [0.878, 3.171, 0.866], [10.488, 5.67, 10.135], [1.085, 0.487, 1.61], [10.377, 8.066, 7.135], [9.592, 2.2, 5.522], [7.09, 10.287, 1.245], [3.221, 5.45, 6.383], [7.34, 3.959, 6.046], [10.354, 0.098, 7.742], [1.718, 9.053, 3.306], [7.414, 4.651, 2.624], [7.796, 7.713, 10.82], [9.091, 3.061, 8.493]]}}, "run_times": ["r²SCAN response to a field in our DFT code, 4 runs (98 to 100 atoms): 27 to 31 s each on one H100."]}